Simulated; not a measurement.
{"formula": "MoB", "space_group": "Cmcm", "property": "relaxed structure and formation energy", "method": {"name": "r²SCAN", "program": "dft", "known_error": "On alloys and other crystals with few anions or none in our tests, it missed measured formation enthalpies by 0.05 eV per atom and volumes by 1.5% on average."}, "notes": ["A learned potential took the relaxation's first steps, and DFT finished it. No distortion of lower symmetry was looked for, except any that an order of spins or orbitals brings, so the crystal may be unstable against one.", "The hull is built from a list of measured and predicted phases of these elements, in the same method. Most of those were relaxed by a learned potential and then loosely by DFT, which in a few left the potential's cell as it was.", "In our tests the cohesive energies of 22 transition metals missed by 0.4 eV per atom on average, and a compound carries its elements' errors in proportion.", "The states at the Fermi level are averaged over about 0.1 eV.", "The formation energy is relative to bcc Mo and α-rhombohedral B.", "A real form can lie above another if it is made at high pressure or temperature. DFT can also misrank two forms, as r²SCAN puts rutile above anatase, and hcp Co above bcc."], "structure": {"cell": {"a": 3.147, "b": 8.493, "c": 3.083}, "sites": [["Mo", "4c", 0, 0.1444, 0.25], ["B", "4c", 0, 0.4402, 0.25]], "relaxed_in": "r²SCAN", "before_relaxation": {"source": "a calculated one from the Materials Project", "space_group": "Cmcm", "cell": {"a": 3.146, "b": 8.505, "c": 3.083}, "sites": [["Mo", "4c", 0, 0.1445, 0.25], ["B", "4c", 0, 0.4403, 0.25]]}}, "values": {"formation_energy_eV_per_atom": -0.513, "energy_above_hull_meV_per_atom": 12, "cohesive_energy_eV_per_atom": 6.42, "band_gap_eV": 0.0, "states_at_fermi_level_per_eV_per_atom": 0.43, "unenhanced_sommerfeld_coefficient_mJ_per_K2_per_mol_of_atoms": 1.01, "density_g_per_cm3": 8.61, "volume_Å3_per_atom": 10.3, "magnetic_order": "none", "dimensions_of_bonding": 3, "is_polar": false, "nearest_neighbours_Å": {"B–B": 1.85, "Mo–B": 2.32}, "neighbours": {"Mo": "7 B (4 at 2.32, 2 at 2.34 and 1 at 2.51 Å) and 10 Mo at 2.84 to 3.15 Å", "B": "2 B at 1.85 Å (113° apart) and 7 Mo (4 at 2.32, 2 at 2.34 and 1 at 2.51 Å)"}, "lowest_mixture_of_other_formulas": [{"formula": "Mo3B4", "space_group": "Immm", "share_of_atoms": 0.583, "formation_energy_eV_per_atom": -0.432, "structure_is_by_analogy": true}, {"formula": "Mo3B2", "space_group": "P4/mbm", "share_of_atoms": 0.417, "formation_energy_eV_per_atom": -0.399, "structure_is_from": "the Materials Project"}], "energy_above_that_mixture_meV_per_atom": -95}, "measured": ["The measured hardness is 24.5 GPa, under a load of 0.49 N (quoted by Akopov, thesis, 2018).", "The measured melting point is 2873 K, by the Pirani technique (Rudy and Windisch, Technical Report AFML-TR-65-2, 1965).", "Measured on MoB (phase not stated): Sommerfeld coefficient 1.16 mJ/(K²·mol of atoms).", "Measured: band gap 0 eV (β, metallic, no gap).", "Measured: density 8.4 g/cm³ (β).", "Measured on MoB (phase not stated): formation enthalpy -21 kcal/mol, or -0.455 eV/atom (298 K).", "Measured on MoB (phase not stated): formation enthalpy -21 kcal/mol (298 K).", "Measured on BMo (I41/amd): volume 10.23 Å³/atom (diffraction)."], "notes_on_the_results": {"notes": ["The crystal lies 12 meV per atom above another structure of this formula, a measured one (COD 9008953) in space group I4_1/amd. That structure has a formation energy of −0.525 eV per atom and 10.3 Å³ per atom, and is listed with 8 atoms in its primitive cell. On its own mesh of k-points, that structure's gap is zero in r²SCAN.", "The relaxed crystal is itself among the listed phases, one from the Materials Project, and the Materials Project or the COD lists a sample in its space group.", "No lower state came from starting with parallel spins."]}, "run_times": {"relaxation_and_ground_state": ["r²SCAN single point, 4 runs (4 atoms): from 3 s (768 k-points, light settings) to 13 s (768 k-points, spin-polarised, light settings) on 4 vCPUs (Intel Xeon), summing to 28 s.", "r²SCAN relaxation (4 atoms, 864 k-points, 7 steps): 19 s on 4 vCPUs (Intel Xeon).", "r²SCAN relaxation (4 atoms, 5,400 k-points, 7 steps): 33 s on 16 vCPUs (Intel Xeon).", "r²SCAN single point with band energies (4 atoms, 1,080 k-points, bands at 807 k-points): 9 s on 4 vCPUs (Intel Xeon).", "Together these used 13 vCPU-minutes."]}}